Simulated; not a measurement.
{"formula": "Pt7Ga2Sn", "space_group": "I4/mmm", "property": "orbital make-up of the electronic states", "method": {"name": "r²SCAN, with Löwdin's projections of the states", "program": "our DFT code", "known_error": "In our tests on 61 crystals, our DFT code and VASP agreed within 0.05 eV on a centre and 1 point on a share nine times in ten, but another choice of orbitals often changes a share by 10 to 60% of itself, and typically moves a centre by 0.1 eV, or by 0.3 for an early metal's d and 0.7 for a metal's p."}, "notes": ["Our DFT code projects the states on free atoms' orbitals, made orthogonal by Löwdin's method, and our own script averages over energy, so counts and shares are approximate.", "A shell's centre is the mean energy of the middle 80% of its filled states, over all its element's atoms, and its marks are the means around their 10% and 90% points. Its count includes its share of the bonds, so a formally empty shell has one too.", "Energies are from the Fermi level, and states are counted down to −12 eV, or −17 for Ga 4s, Ga 4p, Sn 5s and Sn 5p. A shell may have gaps between its marks, so its centre is a mean and needn't be a level. Weight in a distant band can pull a mark far out, and the centre too.", "Densities of states are of both spins, and are converged to about 5%, except beside narrow peaks and in dips. Those at the Fermi level are averaged over about 0.1 eV, so beside a steep edge they take in its tail.", "The rest of the states lies in shells that aren't named, such as most elements' outer s, or in no orbital, as between the atoms. Most metals' empty p shells aren't projected on, so their neighbours' counts and shares take in part of that weight.", "These states are calculated without spin–orbit coupling, which would split Pt 5d and Sn 5p."], "structure": {"cell": {"a": 4.062, "c": 19.839}, "sites": [["Pt", "2a", 0, 0, 0], ["Pt", "4d", 0, 0.5, 0.25], ["Pt", "8g", 0, 0.5, 0.0996], ["Ga", "4e", 0, 0, 0.1757], ["Sn", "2b", 0, 0, 0.5]], "relaxed_in": "r²SCAN", "starting_structure": "a calculated one from the Alexandria database"}, "values": {"filled_shells": {"Pt 5d": {"electrons_per_atom": 9.0, "centre_eV": -3.2, "lower_mark_eV": -5.6, "upper_mark_eV": -1.2}, "Ga 4s": {"electrons_per_atom": 1.2, "centre_eV": -7.79, "lower_mark_eV": -9.5, "upper_mark_eV": -2.5}, "Ga 4p": {"electrons_per_atom": 2.3, "centre_eV": -4.21, "lower_mark_eV": -6.9, "upper_mark_eV": -1.0}, "Sn 5s": {"electrons_per_atom": 1.4, "centre_eV": -8.35, "lower_mark_eV": -10.6, "upper_mark_eV": -1.3}, "Sn 5p": {"electrons_per_atom": 2.5, "centre_eV": -5.14, "lower_mark_eV": -7.4, "upper_mark_eV": -1.6}}, "states_at_the_fermi_level_per_eV_per_atom": 0.27, "mean_states_per_eV_per_atom_in_ranges_from_the_fermi_level": {"−1.5 to 0 eV": 0.7, "−0.3 to 0 eV": 0.36, "0 to 0.3 eV": 0.27, "0 to 1.5 eV": 0.3}, "shares_at_the_fermi_level_percent": {"Pt 5d": 68, "Ga 4p": 10, "Sn 5p": 7, "Ga 4s": 3, "Sn 5s": 2, "the rest": 10}, "states_at_the_fermi_level_per_eV_per_atom_of_its_element": {"Pt 5d": 0.26, "Ga 4s": 0.039, "Ga 4p": 0.14, "Sn 5s": 0.054, "Sn 5p": 0.19}}, "ground_state": {"method": "r²SCAN", "program": "our DFT code", "energy_above_hull_meV_per_atom": 42, "magnetic_order": "none"}, "notes_on_the_results": {"notes": ["Within 1.5 eV of the Fermi level the density of states, per eV and atom and averaged over about 0.1 eV, is highest (1.64) at the lower end of that range. Within 1.5 eV of the Fermi level it is lowest (0.24) at +0.30 eV."]}, "run_times": {"this_property": ["Our DFT code, r²SCAN single point with density of states (10 atoms, 9×9×9 k-mesh, 17×17×17 k-mesh for the density of states): 37 s on 16 vCPUs (AMD EPYC)."]}}